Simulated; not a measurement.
{"formula": "ZrTi2Sb3", "space_group": "Pmc2_1", "property": "electric field gradients and quadrupole couplings", "method": {"name": "r²SCAN", "program": "dft", "known_error": "In our tests on 74 crystals, none a known magnet or with a U, 83 quadrupole couplings lay typically 10% from the measured ones, but small ones can be far off, and in four salts with nearly degenerate d orbitals Fe's Mössbauer splittings were mostly 1.6 to 3 times too large."}, "notes": ["The gradients are for atoms at rest. Vzz is the tensor's principal value of largest size. A coupling is the size of eQVzz/h, for the isotope's tabulated quadrupole moment Q (Stone, IAEA, INDC(NDS)-0833, 2021). A site's number counts its element's sites in the structure's order.", "Spin–orbit coupling is left out, which can move the gradients at and beside Sb. In our tests it moved some heavy elements' by next to nothing, and Bi's in Bi₂Se₃ by over half.", "The gradients are those of the magnetic state, whose order, uneven filling of the orbitals or slight distortion can give a site a gradient or an asymmetry that the structure's symmetry forbids. Where it makes a site's atoms differ, the largest is given. An NQR line leaves out the hyperfine field of that order, which would split it.", "The remaining notes are on the crystal's structure and ground state.", "r²SCAN can give a metal moments that are too large, or that the real one lacks, and can choose the wrong order."], "caution": "Some of these results are doubtful; see the notes after them.", "structure": {"cell": {"a": 3.887, "b": 10.575, "c": 6.627}, "sites": [["Zr", "2a", 0, 0.1102, 0], ["Ti", "2a", 0, 0.2229, 0.4816], ["Ti", "2b", 0.5, 0.4635, 0.5004], ["Sb", "2a", 0, 0.3882, 0.7957], ["Sb", "2b", 0.5, 0.0733, 0.6679], ["Sb", "2b", 0.5, 0.2868, 0.1919]], "relaxed_in": "r²SCAN", "starting_structure": "a calculated one from the Alexandria database"}, "values": {"sites": {"Zr": {"Vzz_1e21_V_per_m2": 2.48, "asymmetry": 0.87, "isotope": "91Zr", "quadrupole_coupling_size_MHz": 10.6, "highest_NQR_line_MHz": 2.85}, "Ti1": {"Vzz_1e21_V_per_m2": 1.3, "asymmetry": 0.57, "isotope": "49Ti", "quadrupole_coupling_size_MHz": 7.74, "highest_NQR_line_MHz": 1.6}, "Ti2": {"Vzz_1e21_V_per_m2": -1.39, "asymmetry": 0.39, "isotope": "49Ti", "quadrupole_coupling_size_MHz": 8.28, "highest_NQR_line_MHz": 1.75}, "Sb1": {"Vzz_1e21_V_per_m2": 13.3, "asymmetry": 0.91, "Vzz_axis": "at 80° to its shortest bond (to Ti)", "isotope": "121Sb", "quadrupole_coupling_size_MHz": 174, "highest_NQR_line_MHz": 46.8}, "Sb2": {"Vzz_1e21_V_per_m2": 2.89, "asymmetry": 0.81, "Vzz_axis": "at 86° to its shortest bond (to Ti)", "isotope": "121Sb", "quadrupole_coupling_size_MHz": 38.0, "highest_NQR_line_MHz": 10.4}, "Sb3": {"Vzz_1e21_V_per_m2": -8.14, "asymmetry": 0.84, "Vzz_axis": "at 20° to its shortest bond (to Ti)", "isotope": "121Sb", "quadrupole_coupling_size_MHz": 107, "highest_NQR_line_MHz": 29.0}}}, "ground_state": {"method": "r²SCAN", "program": "dft", "energy_above_hull_meV_per_atom": 63, "magnetic_order": "ferromagnetic", "kind_of_order_is_decided_in_this_method": false}, "notes_on_the_results": {"notes": ["By Löwdin's projections, Sb1's p orbital along the axis of Vzz holds 1.20 electrons, and the two across it 1.30 each on average; Sb2's p orbital along the axis of Vzz holds 1.23 electrons, and the two across it 1.27 each on average; Sb3's p orbital along the axis of Vzz holds 1.31 electrons, and the two across it 1.23 each on average. These counts move charge from anions to cations, so they compare only between sites with like neighbours, and to about 0.03 electron. In our tests an imbalance of under 0.2 electron followed the gradient poorly.", "At Zr, Ti1 and Ti2, a coarser mesh of k-points may change the gradient by up to a quarter, or by 0.04 × 10²¹ V/m² where it is small.", "Where the asymmetry is near 1, Vzz's sign and axis say little.", "The remaining notes are on the crystal's structure and ground state.", "The magnetic order is undecided, since the lowest states are too close to rank with confidence."]}, "run_times": {"this_property": ["r²SCAN single point with electric field gradients, 2 runs (12 atoms, spin-polarised): 1.8 min (672 k-points) and 1.9 min (336 k-points) on 16 vCPUs.", "r²SCAN single point (12 atoms, 336 k-points, spin-polarised): 3.3 min on 16 vCPUs (Intel Xeon).", "Together these used 1.8 vCPU-hours."]}}